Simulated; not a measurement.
{"formula": "Ba2Mg3Ag", "space_group": "R-3m", "property": "plasma frequency and Fermi velocity", "method": {"name": "r²SCAN", "program": "The DFT code and BoltzTraP2 26.3.1", "known_error": "In our tests on 28 metals, its plasma frequencies missed the measured ones by 13% in the median and were mostly too high, most of all in the magnets Fe and FeSn, at 1.7 and 2.6 times the measured."}, "notes": ["BoltzTraP2 interpolated the bands from 2255 irreducible k-points. The sums over the Fermi surface are at 300 K, without spin–orbit coupling. The plasma frequency is Drude's, unscreened. All electrons are taken to have one mean free path λ, which isn't calculated. Correlations that make electrons heavier are left out."], "values": {"plasma_frequency_eV": 3.27, "rms_fermi_velocity_1e5_m_per_s": 3.73, "resistivity_times_mean_free_path_1e-16_ohm_m2": 19.1, "lowest_plasma_frequency_eV": 3.16, "highest_plasma_frequency_eV": 3.48, "resistivity_times_mean_free_path_along_best_axis_1e-16_ohm_m2": 16.5, "resistivity_times_mean_free_path_along_worst_axis_1e-16_ohm_m2": 20.7}, "structure": {"cell": {"a": 6.361, "c": 16.291}, "sites": [["Ba", "6c", 0, 0, 0.3729], ["Mg", "9d", 0.5, 0, 0.5], ["Ag", "3a", 0, 0, 0]], "relaxed_in": "r²SCAN", "starting_structure": "a calculated one from the Alexandria database"}, "ground_state": {"method": "r²SCAN", "program": "dft", "energy_above_hull_meV_per_atom": 64, "magnetic_order": "none"}, "notes_on_the_results": {"notes": ["The plasma frequency is 3.16 eV in the ab plane and 3.48 along c, with a root mean square of 3.27. On their own k-mesh, these sums have 0.93 states per eV and atom at the Fermi level.", "The resistivity times λ is 20.7 × 10⁻¹⁶ Ω m² in the ab plane and 16.5 along c, with a harmonic mean of 19.1."]}, "run_times": {"this_property": ["r²SCAN single point with band energies, 2 runs (6 atoms, 6×6×6 k-mesh): 13 s (bands at 49 k-points) and 16 s (bands at 146 k-points) on 4 vCPUs (AMD EPYC).", "r²SCAN single point with band energies, 7 runs (6 atoms, 6×6×6 k-mesh): from 8 s (bands at 344 k-points) to 24 s (bands at 2,255 k-points) on 16 vCPUs (AMD EPYC), summing to 86 s.", "BoltzTraP2, band interpolation and Boltzmann transport, 5 runs (6 atoms, 6 bands): from 5 s (49 irreducible k-points) to 33 s (2,255 irreducible k-points) on 4 vCPUs (AMD EPYC), summing to 55 s.", "Together these used 29 vCPU-minutes."]}}